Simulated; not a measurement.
{"formula": "Cs2NaBiBr6", "space_group": "P2_1/c", "property": "effective masses", "method": {"name": "r²SCAN+rVV10 without spin–orbit coupling or phonons, as the bare bands' conductivity masses, averaged over each edge's carriers at 300 K", "program": "The DFT code and BoltzTraP2 26.3.1"}, "notes": ["A carrier's mass is the harmonic mean over directions.", "The distance to the next band is the least at one k-point, among the states within 0.1 eV of the edge.", "Spin–orbit coupling on its heavy atoms can change the masses markedly.", "Coordinates of k are in the reciprocal axes of the conventional cell.", "The remaining notes are on the crystal's structure and ground state.", "Without spin–orbit coupling, the gap in r²SCAN+rVV10 of a compound of Pb, Bi or Po can be far wider than the real one, as it is in PbTe and Bi₂Te₃.", "With spin–orbit coupling a gap in r²SCAN+rVV10 is usually too narrow, so it needn't be nearer the real one than the gap without."], "caution": "Some of these results are doubtful; see the notes after them.", "structure": {"cell": {"a": 7.967, "b": 7.98, "c": 13.89, "beta": 124.82}, "sites": [["Cs", "4e", 0.2422, 0.0325, 0.7496], ["Na", "2a", 0, 0, 0], ["Bi", "2d", 0.5, 0, 0.5], ["Br", "4e", 0.1927, 0.2136, 0.4768], ["Br", "4e", 0.2678, 0.7148, 0.4805], ["Br", "4e", 0.2935, -0.004, 0.2517]], "relaxed_in": "r²SCAN+rVV10", "starting_structure": "a calculated one from the Alexandria database"}, "values": {"electron_mass_mₑ": 0.58, "electron_masses_by_direction_mₑ": {"at 24° from [101]": 0.53, "along b": 0.54, "at 12° from [10−1]": 0.72}, "electron_density_of_states_mass_mₑ": 0.95, "effective_density_of_conduction_states_at_300_K_per_cm3": 2.3e+19, "conduction_bottom_at": "zone-boundary point k = (0.5, 0, 0)", "distance_to_the_next_conduction_band_eV": 0.0, "hole_mass_mₑ": 3.3, "hole_masses_by_direction_mₑ": {"at 6° from the normal to the ab plane": 2.3, "along b": 3.8, "at 6° from a": 4.4}, "hole_density_of_states_mass_mₑ": 7.4, "effective_density_of_valence_states_at_300_K_per_cm3": 5.1e+20, "valence_top_at": "Γ", "distance_to_the_next_valence_band_eV": 0.0}, "ground_state": {"method": "r²SCAN+rVV10", "program": "dft", "energy_above_hull_meV_per_atom": 5, "magnetic_order": "none"}, "notes_on_the_results": {"notes": ["With spin–orbit coupling the conduction bottom is at Γ, so the electrons' masses may differ from these."], "on_the_method": {"known_error": "We have no test on bands as narrow as its holes', whose masses depend strongly on the functional, and whose real carriers often hop as small polarons."}}, "run_times": {"this_property": ["r²SCAN+rVV10 single point with band energies, 6 runs (20 atoms, 18 k-points): from 16 s (bands at 28 k-points) to 1.7 min (bands at 320 k-points) on 16 vCPUs (Intel Xeon), summing to 4.7 min.", "r²SCAN+rVV10 single point with band energies (20 atoms, 18 k-points, bands at 1 k-point): 17 s on 4 vCPUs (Intel Xeon).", "BoltzTraP2, band interpolation and Boltzmann transport (20 atoms, 8 bands, 601 irreducible k-points): 12 s on 4 vCPUs (AMD EPYC).", "Together these used 77 vCPU-minutes."]}}